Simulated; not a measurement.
{"formula": "BaAgZnGe2", "space_group": "I-4m2", "property": "optical response and colour of a metal", "method": {"name": "r²SCAN", "program": "dft", "known_error": "In our tests on 21 metals, its reflectance near 633 nm missed the measured one by 4 percentage points in the median, but by 19 to 28 in copper, TiN and AuAl₂, and in an earlier test by 38 in VN."}, "notes": ["The spectrum is that of independent particles, without local fields or spin–orbit coupling. The free electrons' damping isn't calculated, but taken as 0.1 eV. The transitions between bands are smeared by 0.1 eV, and their lifetimes, which would smooth peaks and dips, are left out.", "A reflectance is a flat surface's at normal incidence, and the colour is that of its mirror reflection in daylight. They and ε are means over polarisations. The film is free-standing and has that mean ε, and the sunlight is AM1.5G. The sphere is far smaller than the wavelength, and a value for a range is a mean over photon energy.", "r²SCAN puts the filled d bands of Ag too high, so any transitions from them begin too low, in a true metal by some tenths of an eV.", "The lowest plasmon is taken as the first energy at which ε₁ rises through zero with an ε₂ under 2, or under 5 if that zero is sharp. The strongest peak of energy loss can lie far higher. Over 8 eV ε₁ often grazes zero, so the plasmon can be many eV wide, and another zero could have counted. Its energy hasn't been tested against measurement."], "values": {"unscreened_plasma_energy_of_free_electrons_eV": 4.47, "least_unscreened_plasma_energy_over_polarisations_eV": 4.25, "polarisation_of_plasmon_and_onset": "none, as they are those of the mean ε", "lowest_plasmon_eV": 12.13, "interband_onset_eV": null, "reflectance_percent": {"450 nm": 48, "550 nm": 47, "633 nm": 47, "650 nm": 47}, "permittivity_at_633_nm": {"ε1": 3.3, "ε2": 16}, "interband_ε2": {"0.5 eV": 24, "0.75 eV": 16, "1 eV": 9.6, "1.25 eV": 16, "1.5 eV": 16, "2 eV": 15, "3 eV": 16, "5 eV": 6.7}, "colour_CIELAB": {"L*": 74, "a*": -1, "b*": -1, "C*": 1}, "sunlight_absorbed_by_an_opaque_piece_percent": 49, "daylight_through_a_10_nm_film_percent": 29, "width_of_hyperbolic_range_eV": 0.0, "absorption_of_a_small_sphere_in_water_um2_per_um3": {"400 to 700 nm": 13, "700 to 1350 nm": 8.1}, "mean_interband_ε2_from_800_to_2500_nm": 15}, "structure": {"cell": {"a": 4.547, "c": 10.805}, "sites": [["Ba", "2a", 0, 0, 0], ["Ag", "2c", 0, 0.5, 0.25], ["Zn", "2d", 0, 0.5, 0.75], ["Ge", "4e", 0, 0, 0.381]], "relaxed_in": "r²SCAN", "starting_structure": "a calculated one from the Open Quantum Materials Database"}, "ground_state": {"method": "r²SCAN", "program": "dft", "energy_above_hull_meV_per_atom": 10, "magnetic_order": "none"}, "notes_on_the_results": {"notes": ["The free electrons' plasma energy is 4.47 eV (4.6 across c and 4.2 along c). The mean ε₁ first rises through zero at 1.05 eV, but with an ε₂ of 12 that is too damped to count as a plasmon. The lowest zero that is sharp, or has little loss, is the plasmon at 12.13 eV.", "Up to 8 eV, the mean ε₂ of the transitions between bands has local peaks of 25 at 0.5 eV and 17 at 2.9 eV. It is already over 1 at 0.3 eV, the lowest energy that is looked at, so no onset is given. A clear window, in which it stays under 1 just above the plasmon, is looked for only where the plasmon lies under 5 eV.", "At 633 nm, by axis, ε is 7.5 + 12i across c and −5.0 + 22i along c. Depending on the polarisation, it reflects 40% across c and 60% along c, a contrast of 20 points.", "Between 0.5 and 5 eV, a small sphere of it in water absorbs with its most prominent peak at 1.12 eV, where its cross-section for each volume is 13 μm² per μm³ and ε is −3.1 + 6.9i for the polarisation that absorbs most. By 5 eV that cross-section has risen further, to 77. The sphere's plasmon needs ε₁ near −3.5 and a small ε₂.", "From 1.53 eV to 3.14 eV, ε₁ is negative for one polarisation and positive for another, and that is the widest of several such stretches. But to count as hyperbolic it has to be larger in size than ε₂ in both, and no such range is 0.05 eV wide. Within that stretch it comes nearest at 2.44 eV, where ε is 7.2 + 15i across c and −4.3 + 14i along c."]}, "run_times": {"this_property": ["r²SCAN single point with independent-particle optics (5 atoms, 512 k-points, 38 empty bands, k·p interpolation between the k-points): 4.1 min on 4 vCPUs (AMD EPYC)."]}}